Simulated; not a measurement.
{"formula": "BaPtBiSb", "space_group": "Cmcm", "property": "optical response and colour of a metal", "method": {"name": "r²SCAN+rVV10", "program": "dft", "known_error": "In our tests on 21 metals, its reflectance near 633 nm missed the measured one by 4 percentage points in the median, but by 19 to 28 in copper, TiN and AuAl₂, and in an earlier test by 38 in VN."}, "notes": ["The spectrum is that of independent particles, without local fields or spin–orbit coupling. The free electrons' damping isn't calculated, but taken as 0.1 eV. The transitions between bands are smeared by 0.1 eV, and their lifetimes, which would smooth peaks and dips, are left out.", "A reflectance is a flat surface's at normal incidence, and the colour is that of its mirror reflection in daylight. They and ε are means over polarisations. The film is free-standing and has that mean ε, and the sunlight is AM1.5G. The sphere is far smaller than the wavelength, and a value for a range is a mean over photon energy.", "The lowest plasmon is taken as the first energy at which ε₁ rises through zero with an ε₂ under 2, or under 5 if that zero is sharp. The strongest peak of energy loss can lie far higher. Over 8 eV ε₁ often grazes zero, so the plasmon can be many eV wide, and another zero could have counted. Its energy hasn't been tested against measurement."], "structure": {"cell": {"a": 4.902, "b": 18.81, "c": 5.057}, "sites": [["Ba", "4c", 0, 0.1095, 0.25], ["Pt", "4c", 0, 0.3056, 0.25], ["Bi", "4c", 0, 0.4537, 0.25], ["Sb", "4c", 0, 0.7474, 0.25]], "relaxed_in": "r²SCAN+rVV10", "starting_structure": "a calculated one from the Open Quantum Materials Database"}, "values": {"unscreened_plasma_energy_of_free_electrons_eV": 3.67, "least_unscreened_plasma_energy_over_polarisations_eV": 2.22, "polarisation_of_plasmon_and_onset": "along c", "lowest_plasmon_eV": 11.06, "interband_onset_eV": null, "reflectance_percent": {"450 nm": 46, "550 nm": 49, "633 nm": 47, "650 nm": 47}, "permittivity_at_633_nm": {"ε1": 2.0, "ε2": 17}, "interband_ε2": {"0.5 eV": 41, "0.75 eV": 32, "1 eV": 21, "1.25 eV": 17, "1.5 eV": 16, "2 eV": 17, "3 eV": 10, "5 eV": 7.0}, "colour_CIELAB": {"L*": 75, "a*": 0, "b*": 2, "C*": 3}, "sunlight_absorbed_by_an_opaque_piece_percent": 47, "daylight_through_a_10_nm_film_percent": 30, "width_of_hyperbolic_range_eV": 0.19, "absorption_of_a_small_sphere_in_water_um2_per_um3": {"400 to 700 nm": 18, "700 to 1350 nm": 7.5}, "mean_interband_ε2_from_800_to_2500_nm": 24}, "ground_state": {"method": "r²SCAN+rVV10", "program": "dft", "energy_above_hull_meV_per_atom": 0, "magnetic_order": "none"}, "notes_on_the_results": {"notes": ["The free electrons' plasma energy is 3.67 eV (4.1 along a, 2.2 along b and 4.3 along c). The plasmon is given for light polarised along c, where the crystal conducts best. That polarisation's ε₁ first rises through zero at 4.63 eV, but with an ε₂ of 6.7 that is too damped to count as a plasmon. The lowest zero that is sharp, or has little loss, is the plasmon at 11.06 eV.", "For light polarised along c, the ε₂ of the transitions between bands is already over 1 at 0.3 eV, the lowest energy that is looked at, so no onset is given. A clear window, in which it stays under 1 just above the plasmon, is looked for only where the plasmon lies under 5 eV.", "At 633 nm, by axis, ε is 2.9 + 8.7i along a, 4.6 + 23i along b and −1.5 + 18i along c. Depending on the polarisation, it reflects 35% along a, 53% along b and 54% along c, a contrast of 19 points.", "The absorption of a small sphere of it in water has no strong, clear peak between 0.5 and 5 eV, but rises to 60 μm² per μm³ by 5 eV. The sphere's plasmon needs ε₁ near −3.5 and a small ε₂.", "From 0.88 eV to 1.07 eV the crystal is hyperbolic: ε₁ is negative for one polarisation and positive for another, and in both larger in size than ε₂. The loss matters least at 1.00 eV, where ε is −18 + 16i along a, 17 + 15i along b and −23 + 37i along c. Its lower end is set by the positive ε₁, and just beyond it ε is 14 + 14i along b. Its upper end is set by the negative ε₁, and just beyond it ε is −14 + 14i along a."]}, "run_times": {"this_property": ["r²SCAN+rVV10 single point with independent-particle optics (8 atoms, 280 k-points, 140-point k-mesh for the optics, 143 bands, k·p interpolation between the k-points): 86 s on 4 vCPUs (AMD EPYC)."]}}